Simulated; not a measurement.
{"formula": "ZrBi", "space_group": "P4/nmm", "property": "orbital make-up of the electronic states", "method": {"name": "r²SCAN+rVV10, with Löwdin's projections of the states", "program": "our DFT code", "known_error": "In our tests on 61 crystals, our DFT code and VASP agreed within 0.05 eV on a centre and 1 point on a share nine times in ten, but another choice of orbitals often changes a share by 10 to 60% of itself, and typically moves a centre by 0.1 eV, or by 0.3 for an early metal's d and 0.7 for a metal's p."}, "notes": ["Our DFT code projects the states on free atoms' orbitals, made orthogonal by Löwdin's method, and our own script averages over energy, so counts and shares are approximate.", "A shell's centre is the mean energy of the middle 80% of its filled states, over all its element's atoms, and its marks are the means around their 10% and 90% points. Its count includes its share of the bonds, so a formally empty shell has one too.", "Energies are from the Fermi level, and states are counted down to −17 eV. A shell may have gaps between its marks, so its centre is a mean and needn't be a level. Weight in a distant band can pull a mark far out, and the centre too.", "Densities of states are of both spins, and are converged to about 5%, except beside narrow peaks and in dips. Those at the Fermi level are averaged over about 0.1 eV, so beside a steep edge they take in its tail.", "The rest of the states lies in shells that aren't named, such as most elements' outer s, or in no orbital, as between the atoms. Most metals' empty p shells aren't projected on, so their neighbours' counts and shares take in part of that weight.", "These states are calculated without spin–orbit coupling, which would split Bi 6p."], "values": {"filled_shells": {"Zr 4d": {"electrons_per_atom": 3.1, "centre_eV": -1.84, "lower_mark_eV": -5.7, "upper_mark_eV": -0.4}, "Bi 6s": {"electrons_per_atom": 1.7, "centre_eV": -11.13, "lower_mark_eV": -12.1, "upper_mark_eV": -8.0}, "Bi 6p": {"electrons_per_atom": 3.5, "centre_eV": -2.86, "lower_mark_eV": -4.7, "upper_mark_eV": -1.2}}, "states_at_the_fermi_level_per_eV_per_atom": 0.55, "mean_states_per_eV_per_atom_in_ranges_from_the_fermi_level": {"−1.5 to 0 eV": 0.64, "−0.3 to 0 eV": 0.56, "0 to 0.3 eV": 0.53, "0 to 1.5 eV": 0.62}, "shares_at_the_fermi_level_percent": {"Zr 4d": 73, "Bi 6p": 20, "Bi 6s": 2, "the rest": 5}, "states_at_the_fermi_level_per_eV_per_atom_of_its_element": {"Zr 4d": 0.8, "Bi 6s": 0.022, "Bi 6p": 0.22}}, "structure": {"origin_choice": 2, "cell": {"a": 3.991, "c": 6.373}, "sites": [["Zr", "2c", 0.25, 0.25, 0.1551], ["Bi", "2c", 0.25, 0.25, 0.6798]], "relaxed_in": "r²SCAN+rVV10", "starting_structure": "a calculated one from the Alexandria database"}, "ground_state": {"method": "r²SCAN+rVV10", "program": "our DFT code", "energy_above_hull_meV_per_atom": 54, "magnetic_order": "none"}, "notes_on_the_results": {"notes": ["Within 1.5 eV of the Fermi level the density of states, per eV and atom and averaged over about 0.1 eV, is highest (0.91) at −0.95 eV. Within 1.5 eV of the Fermi level it is lowest (0.45) at +1.00 eV.", "The remaining notes are on the crystal's structure and ground state.", "The crystal lies 54 meV per atom above another structure of this formula, a measured one (COD 8100032) in space group Cmcm."]}, "run_times": {"this_property": ["Our DFT code, r²SCAN+rVV10 single point with density of states (4 atoms, 486 k-points, 3,179-point k-mesh for the density of states): 14 s on 4 vCPUs (AMD EPYC)."]}}